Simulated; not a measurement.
{"material": "amorphous Ga₃₀In₂₉Sn₂₉Zn₁₂ oxide", "nominal_atomic_percent": {"Ga": 11.61, "In": 11.22, "O": 61.32, "Sn": 11.22, "Zn": 4.64}, "how_its_cells_were_made": "The learned potential PET-MAD-S 1.6 cooled 6 melts of about 98 atoms (starting temperature 3600 to 4200 K) at 78 to 93 K/ps, with its pressure corrected to DFT's, to 45% of their starting temperature, and then to 300 K in a few ps. VASP, in r²SCAN+rVV10 without spin, then relaxed each glass's atoms and volume at 0 K. Springs kept the hot anions from pairing. So fast a quench leaves more disorder than a real glass has, and the composition may really crystallise or unmix.", "cells": 6, "density": {"method": "The volume that VASP's r²SCAN+rVV10 gave after the learned potential's quench.", "known_error": "It was 4% from the measured density (root mean square) in 45 oxide glasses and dense films.", "g_per_cm3": 6.33}, "thermal_conductivity": {"method": "Calculated by the harmonic theory of Allen and Feldman, in r²SCAN+rVV10 without spin, by our plane-wave PAW DFT code. That relaxed each cell's atoms again at its volume, to 0.003 eV/Å, and found its force constants by perturbation theory, at 500 eV and Γ. They were interpolated to 4×4×4 wavevectors, with the long-ranged forces of the Born charges. A mode's diffusivity sums its couplings to the others by the heat flux, and we gave that sum's delta function a Gaussian's standard deviation of 1 to 1.1 meV, which is four spacings of the lower half of the modes. The modes have Bose–Einstein statistics, and the structure is frozen at every temperature. Anharmonicity, the long free paths of sound waves, any electrons' heat and a film's interfaces are left out.", "known_error": "It usually reads low, and it failed its check on films. For about 55 bulk oxide glasses at room temperature, it gave a median 0.8 of the measured value, and 0.65 to 1.1 for eight in ten. About a quarter of those were measured as diffusivities, which we multiplied by our own heat capacities. For 19 oxide and nitride films the median was 0.8 too, but that range was 0.5 to 1.6, and it predicted the changes between one laboratory's films no better than assuming none. In–Zn and In–Ga–Zn oxides read 0.45 to 0.75, and no oxide of Hf or Zr could be checked. Other temperatures are nearly unchecked, and the cold values can be much lower still, as Si₃N₄'s was at 100 K.", "numerical_tests": "In tests on three to fourteen oxide cells each, other k-points, a higher cutoff or HSE06 moved the value at 300 K by under 2%. Twice the atoms moved Al₂O₃'s by 2%, and SiO₂'s by −1 ± 8%. VASP's force constants, with our own sum, agreed within 3% in two cells.", "cautions": ["Some of these results are doubtful; see the notes after them."], "at_300_k_w_per_m_k": 0.826, "its_standard_error_over_the_cells": 0.01, "by_cell_at_300_k_w_per_m_k": {"1": 0.803, "2": 0.84, "3": 0.833, "4": 0.841, "5": 0.788, "6": 0.848}, "thermal_diffusivity_at_300_k_mm2_per_s": 0.321, "by_temperature_w_per_m_k": {"100 K": 0.457, "150 K": 0.605, "200 K": 0.707, "250 K": 0.777, "300 K": 0.826, "400 K": 0.885, "500 K": 0.918, "600 K": 0.937}, "notes_on_the_results": {"cautions": ["In cell 2, the Bragg reflections are near or over our limit for a glass, so there may be some crystalline order.", "In cells 1 and 4, some interpolated modes away from Γ are imaginary, and are left out."]}}, "minimum_thermal_conductivity": {"method": "Cahill and Pohl's formula, for comparison, with the speeds of sound from Voigt's averages of VASP's r²SCAN+rVV10 elastic constants. For those a learned potential proposed how the ions follow a strain.", "known_error": "For about 75 oxides and nitrides, the value at 300 K was a median 1.0 times the measured one, and 0.7 to 1.6 for eight in ten. Such cells' Young's moduli average about a fifth under the measured ones, so the speeds are probably a tenth low.", "longitudinal_and_transverse_speeds_km_per_s": [5.09, 2.59], "at_300_k_w_per_m_k": 0.95, "at_high_temperature_w_per_m_k": 1.1}, "thermodynamics": {"method": "Our harmonic sums over the same r²SCAN+rVV10 modes of our DFT code, at constant volume.", "known_error": "They weren't checked against measurements. They leave out anharmonicity, expansion, the glass transition and the configurational entropy.", "heat_capacity_j_per_g_k": {"100 K": 0.176, "150 K": 0.259, "200 K": 0.323, "250 K": 0.371, "300 K": 0.406, "400 K": 0.45, "500 K": 0.475, "600 K": 0.49}, "vibrational_entropy_at_300_k_j_per_k_and_mole_of_atoms": 20.8, "zero_point_energy_mev_per_atom": 65.8}, "vibrations": {"method": "Our sums over the same harmonic r²SCAN+rVV10 modes and Allen–Feldman diffusivities of our DFT code, with the cells pooled. A participation ratio is 1 where all atoms share a mode's energy equally.", "known_error": "They weren't checked against measurements. In four cells of various glasses, VASP's wavenumbers agreed within about 5 cm⁻¹ (root mean square). So small a cell describes the lowest band poorly, and overstates a localised mode's participation ratio.", "columns": ["per cent of the modes", "their mean diffusivity in mm²/s", "per cent of the conductivity at 300 K", "their mean participation ratio at Γ", "per cent of the infrared intensity at Γ, by the Born charges of every cell"], "by_wavenumber_per_cm": {"0 to 50": [1.8, 0.853, 6.4, 0.16, 0.3], "50 to 100": [7.9, 0.495, 15.7, 0.27, 1.4], "100 to 150": [11.0, 0.421, 18.1, 0.32, 2.4], "150 to 200": [9.9, 0.39, 14.9, 0.38, 4.7], "200 to 250": [9.1, 0.324, 10.9, 0.4, 5.1], "250 to 300": [7.8, 0.253, 6.9, 0.39, 8.2], "300 to 350": [6.8, 0.211, 4.8, 0.34, 8.3], "350 to 400": [5.8, 0.207, 3.7, 0.25, 11.4], "400 to 450": [5.6, 0.231, 3.8, 0.23, 11.9], "450 to 500": [5.9, 0.243, 3.8, 0.25, 12.8], "500 to 550": [6.2, 0.242, 3.7, 0.27, 11.1], "550 to 600": [6.1, 0.229, 3.1, 0.24, 7.0], "600 to 650": [5.2, 0.197, 2.1, 0.2, 5.9], "650 to 700": [4.6, 0.157, 1.3, 0.15, 3.7], "700 to 750": [3.7, 0.11, 0.7, 0.11, 3.6], "750 to 800": [2.3, 0.065, 0.2, 0.06, 1.7], "800 to 850": [0.4, 0.031, 0.0, 0.03, 0.4], "900 to 950": [0.1, 0.001, 0.0, 0.02, 0.0]}}, "dielectric_response": {"method": "Perturbation theory in r²SCAN+rVV10 by our DFT code, on a shifted 2×2×2 mesh, with the ions' part from the harmonic modes at Γ. One soft mode can dominate that part in a cell, so these are medians over every cell.", "known_error": "These weren't themselves checked against measurements. In 356 oxide cells both constants were a median 2% above those of a method in VASP, whose static constant erred by about 25% against measured oxides. That one was 1.6 to 1.8 times too high for five of nine films with much La or Zr, and only 0.4 to 0.6 of the four highest measured constants, those of Nb₂O₅, SrTa₂O₆, LaLuO₃ and a bismuth borate.", "electronic_dielectric_constant": 4.21, "static_dielectric_constant": 16.2, "mean_born_charges_e": {"Ga": 3.03, "In": 3.33, "O": -2.09, "Sn": 4.04, "Zn": 2.2}}, "run_times": ["r²SCAN+rVV10 relaxation, perturbation theory with a field and Allen–Feldman sums in our DFT code, 6 runs (96 to 101 atoms): 496 to 775 s each on 16 vCPUs (AMD EPYC)."]}